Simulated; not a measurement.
{"formula": "Sr13Ni2", "space_group": "P-1", "property": "magnetic moments under pressure", "method": {"name": "r²SCAN, from cells of slightly less and more volume with the shape and atoms relaxed, at 0 K", "program": "dft", "known_error": "In our tests of r²SCAN on three strongly magnetic metals, the net moment's fall with pressure was within 12% of the measured one in two of them, but three times too small in YFe₂, and in 29 crystals whose d ln m/d ln V was 1 or more, another meta-GGA found no magnetic order in half, and typically differed by a factor of two in the rest."}, "caution": "Some of these results are doubtful; see the notes after them.", "values": {"log_moment_slope_with_log_volume": null, "hydrostatic_bulk_modulus_GPa": null}, "structure": {"cell": {"a": 7.468, "b": 9.624, "c": 11.356, "alpha": 115.05, "beta": 90.41, "gamma": 97.3}, "sites": [["Sr", "1a", 0, 0, 0], ["Sr", "2i", 0.0824, 0.4516, 0.3049], ["Sr", "2i", 0.1407, 0.9191, 0.6194], ["Sr", "2i", 0.2324, 0.3869, 0.9205], ["Sr", "2i", 0.3046, 0.8544, 0.2317], ["Sr", "2i", 0.3781, 0.3012, 0.5299], ["Sr", "2i", 0.4737, 0.7713, 0.8421], ["Ni", "2i", 0.1918, 0.1523, 0.2673]], "relaxed_in": "r²SCAN", "starting_structure": "a guess, made by putting other elements into another crystal's structure, and relaxing or resizing it with learned potentials"}, "ground_state": {"method": "r²SCAN", "program": "dft", "energy_above_hull_meV_per_atom": 16, "magnetic_order": "ferromagnetic", "kind_of_order_is_decided_in_this_method": false}, "notes_on_the_results": {"notes": ["Those differ slightly, which adds to the error of any difference between the runs, and can by itself fail a check.", "The moments end in another state, even with no strain, so the numbers that follow may be far off, and don't count as results. With 2% less and more volume (steps of 0.02 in ln V), and the shape and atoms relaxed, in the same magnetic order, the pressure changes by +0.28 and −0.26 GPa, which is a bulk modulus of 13.7 GPa. Each 1% of volume changes a by 0.35%, b by 0.33% and c by 0.33%, and the angles too. The integral of the spin density's size, which is 0.28 μB per atom, changes by −1.94% when squeezed and by +1.84% when stretched, but some spins turn over, so no slope is given.", "The remaining notes are on the crystal's structure and ground state.", "The magnetic order is undecided, since a rougher run with opposed spins, which are slight within the atomic spheres, ended near or below parallel spins and wasn't followed up. DFT often gives a metal weak moments that the real one lacks, so this one's may not be real."]}, "run_times": {"this_property": ["r²SCAN relaxation in a fixed cell, 8 runs (15 atoms, 140 k-points, spin-polarised): from 6.1 min (2 steps) to 18 min (3 steps) on 16 vCPUs, summing to 86 min.", "r²SCAN relaxation in a fixed cell, 2 runs (15 atoms, 140 k-points, spin-polarised, 4 steps): 24 to 42 min each on 16 vCPUs.", "r²SCAN relaxation in a fixed cell (15 atoms, 140 k-points, spin-polarised, 5 steps): 66 min on 32 vCPUs (Intel Xeon).", "r²SCAN relaxation in a fixed cell, with its SCF unconverged (15 atoms, 140 k-points, spin-polarised): 19 min on 16 vCPUs (Intel Xeon).", "Together these used 81 vCPU-hours."]}}